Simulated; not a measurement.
{"formula": "Li2WO3(TeO3)", "space_group": "P2_1/c", "property": "an insulator's optical gap, which is its quasiparticle gap less the exciton's binding", "method": {"name": "G₀W₀ with the Bethe–Salpeter equation, starting from the crystal as relaxed in r²SCAN", "program": "dft", "as_run": ["Optical gap by G₀W₀ and the Bethe–Salpeter equation, in the DFT code, from r²SCAN's states on its structure from r²SCAN. Spin–orbit coupling, phonons and the ions' screening are left out."], "by_quantity": ["optical gap: G₀W₀ and the Bethe–Salpeter equation, for the lowest exciton, which may be dark or indirect"], "in_general": "The lowest singlet exciton's binding energy is taken off G₀W₀'s gap from r²SCAN, which copper can make 1 eV too low. Spin–orbit coupling, phonons and the ions' screening are left out. The result missed 45 measured optical gaps above 3 eV by 0.4 eV on average, against HSE06's 0.8. It was 0.3 eV too high in d⁰ and f⁰ oxides under 5 eV, probably partly because our basis is incomplete, and averaged 0.3 too low above 5 eV. The DFT code calculates the quasiparticle levels and solves the equation. Our own scripts extrapolate both in k-points and basis, subtract the binding from the gap, and use the Wannier–Mott formula for an exciton that is too wide.", "caveats": ["No parameter was fitted to measurement, but r²SCAN is G₀W₀'s usual start here because it came nearest to measured gaps in tests, which may have included this crystal."]}, "notes": ["Optical gap by G₀W₀ and the Bethe–Salpeter equation, in the DFT code, from r²SCAN's states on its structure from r²SCAN. Spin–orbit coupling, phonons and the ions' screening are left out."], "values": {"optical_gap_by_G₀W₀_and_the_Bethe–Salpeter_equation_in_eV": 4.48, "energy_of_the_lowest_direct_exciton_by_G₀W₀_and_the_Bethe–Salpeter_equation_in_eV": 4.49, "excess_of_the_least_direct_gap_over_the_band_gap_by_G₀W₀_before_the_exciton_in_eV": 0, "binding_energy_of_the_exciton_that_the_optical_gap_counts_in_eV": 1.31, "band_gap_by_G₀W₀_before_the_exciton_in_eV": 5.79, "is_found_to_have_a_dark_or_weak_lowest_exciton_with_no_bright_line_within_0.4_eV_(counted_as_no_if_its_brightness_isn't_calculated)": true}, "structure": {"cell": {"a": 5.39, "b": 12.977, "c": 8.507, "beta": 124.83}, "sites": [["Li", "4e", 0.0423, 0.0674, 0.2391], ["Li", "4e", 0.262, 0.1449, 0.0192], ["W", "4e", 0.4756, 0.0926, 0.7567], ["Te", "4e", 0.1805, 0.7041, 0.932], ["O", "4e", 0.1582, 0.0564, 0.7629], ["O", "4e", 0.1928, 0.6924, 0.7092], ["O", "4e", 0.2214, 0.2486, 0.6917], ["O", "4e", 0.3058, 0.0211, 0.1622], ["O", "4e", 0.314, 0.0928, 0.5087], ["O", "4e", 0.3299, 0.6569, 0.4678]], "relaxed_in": "r²SCAN", "starting_structure": "a measured one from the Crystallography Open Database"}, "notes_on_the_results": {"notes": ["Band gap by G₀W₀: 5.79 eV, direct, at Γ. Other k-points, in another valley or along a flat band, lie so near an edge in energy that whether the gap is direct is too close to tell. Taken at face value, the conduction band is about as high at the zone-boundary point k = (0, 0.5, 0.5) as at Γ. In r²SCAN the conduction-band bottom is at a point near k = (0.02, 0.06, −0.41), where G₀W₀'s band is too near its own bottom to tell which is lower. Here k is in the reciprocal axes of the conventional cell.", "On r²SCAN's bands, all moved by one shift, the equation binds the lowest singlet exciton by 1.37 eV below the least direct gap, with an electronic permittivity of 3.53 in the random-phase approximation, after numerical corrections to the 1.29 and 1.28 eV that meshes of 24 and 40 k-points give. On G₀W₀'s own levels, by a run on a coarse mesh, that becomes 1.31 eV.", "The lowest singlet is weak, with an oscillator strength of about 0.010 per nm³, under the 0.1 that counts as bright. It sets the optical gap all the same, since it can still absorb a little, by itself or with a phonon. The first bright line lies about 546 meV above it.", "Optical gap: 4.48 eV, with a numerical error of about 0.09 eV.", "Spin–orbit coupling narrows r²SCAN's gap by 0.11 eV, which isn't included."], "on_the_method": {"uncertainty_of_the_calculation": {"optical gap": "0.09 eV"}}}, "run_times": {"this_calculation": ["G₀W₀@r²SCAN quasiparticle energies with their ground state, 3 runs (40 atoms): from 60 s (12 k-points, 1,253 bands, 100 eV screening cutoff) to 2.7 min (2 k-points, 2,523 bands, 165 eV screening cutoff) on 16 vCPUs, summing to 5.5 min.", "G₀W₀@r²SCAN quasiparticle energies with their ground state, 2 runs (40 atoms, 2 k-points): 58 s (1,253 bands, 100 eV screening cutoff) and 78 s (1,365 bands, 105 eV screening cutoff) on 4 vCPUs.", "G₀W₀@r²SCAN quasiparticle energies with their ground state (40 atoms, 2 k-points, 4,822 bands, 260 eV screening cutoff): 3.3 min on 60 vCPUs (AMD EPYC).", "r²SCAN single point with band energies, 3 runs (40 atoms): from 14 s (80 k-points, bands at 13 k-points) to 68 s (80 k-points, bands at 53 k-points) on 16 vCPUs, summing to 1.7 min.", "r²SCAN single point with band energies (40 atoms, 20 k-points, bands at 2 k-points): 24 s on 4 vCPUs (Intel Xeon).", "r²SCAN DFPT permittivity and Born charges with their ground state (40 atoms, 24 k-points, 192-point k-mesh for the field's response in a reduced basis): 5.5 min on 16 vCPUs (AMD EPYC).", "BSE@r²SCAN singlet and triplet excitons with their ground state and RPA screening, 4 runs (40 atoms, 33 valence and 12 conduction bands, 392 empty bands in the screening, 50 eV screening cutoff): from 84 s (12 k-points) to 32 min (40 k-points) on 16 vCPUs, summing to 56 min.", "BSE@r²SCAN singlet and triplet excitons with their ground state and RPA screening (40 atoms, 12 k-points, 56 valence and 47 conduction bands, 1,280 empty bands in the screening, 110 eV screening cutoff): 14 min on 32 vCPUs (Intel Xeon).", "BSE@G₀W₀@r²SCAN singlet exciton with its quasiparticle energies and ground state (40 atoms, 24 k-points, 33 valence and 12 conduction bands, 1,109 empty bands in the screening, 100 eV screening cutoff): 61 min on 16 vCPUs (AMD EPYC).", "r²SCAN+SOC single point with band energies (40 atoms, 20 k-points, with a search for the band edges over many further k-points): 52 s on 16 vCPUs (AMD EPYC).", "Together these used 45 vCPU-hours."]}}